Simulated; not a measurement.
{"formula": "ZnSiN2", "space_group": "Pna2_1", "property": "an insulator's quasiparticle gap, with spin–orbit coupling", "method": {"name": "G₀W₀ with spin–orbit coupling, starting from the crystal as relaxed in r²SCAN", "program": "dft", "run_in": "G₀W₀ with spin–orbit coupling", "as_run": ["G₀W₀ from r²SCAN, by the DFT code, on the structure that r²SCAN relaxed in the DFT code, with the screening's full dependence on frequency and without phonons. Each band edge is then moved as spin–orbit coupling moves it in r²SCAN. G₀W₀'s gap includes the effect of the self-energy's off-diagonal terms."], "by_quantity": ["band gap, least direct gap: G₀W₀ from r²SCAN, plus r²SCAN's shift by spin–orbit coupling"], "in_general": "One step of many-body perturbation theory corrects the band edges, usually r²SCAN's. With elements beyond Ni, each then moves as spin–orbit coupling moves it in r²SCAN. Excitons and phonons are left out. On 23 heavy-atom crystals it missed measured gaps by 0.2 eV on average and 0.9 at worst, mostly too wide. Beyond those, CsF's was 0.8 too narrow. Those tests extrapolated the basis, where this calculation takes the DFT code's correction for it, and their errors needn't hold where compact d or f levels form a band edge. None of these tests had the self-energy's off-diagonal terms. The DFT code calculates the quasiparticle levels, and r²SCAN's with and without the coupling. Our own scripts extrapolate the first in k-points, apply the DFT code's correction for the incomplete basis and the effect of its off-diagonal terms, interpolate them onto the crystal's denser bands, and add the coupling's effect.", "caveats": ["No parameter was fitted to measurement, but r²SCAN is G₀W₀'s usual start here because it came nearest to measured gaps in tests, which may have included this crystal."]}, "caution": "Some of these results are doubtful; see the notes after them.", "structure": {"cell": {"a": 5.235, "b": 6.254, "c": 5.022}, "sites": [["Zn", "4a", 0.0836, 0.1245, 0], ["Si", "4a", 0.0727, 0.6251, 0.001], ["N", "4a", 0.0555, 0.5988, 0.3469], ["N", "4a", 0.1077, 0.1519, 0.4055]], "relaxed_in": "r²SCAN", "starting_structure": "a calculated one from the Materials Project"}, "values": {"band_gap_by_G₀W₀_plus_r²SCAN's_shift_by_spin–orbit_coupling_in_eV": 5.33, "least_direct_gap_by_G₀W₀_plus_r²SCAN's_shift_by_spin–orbit_coupling_in_eV": 5.68, "excess_of_the_least_direct_gap_over_the_band_gap_by_G₀W₀_plus_r²SCAN's_shift_by_spin–orbit_coupling_in_eV": 0.35}, "notes_on_the_results": {"notes": ["G₀W₀ from r²SCAN, by the DFT code, on the structure that r²SCAN relaxed in the DFT code, with the screening's full dependence on frequency and without phonons. Each band edge is then moved as spin–orbit coupling moves it in r²SCAN. G₀W₀'s gap includes the effect of the self-energy's off-diagonal terms.", "Band gap in G₀W₀, with spin–orbit coupling: 5.33 eV, indirect, from the zone-boundary point k = (0, 0.5, 0.5) to Γ. The least direct gap is 5.68 eV, at Γ. Here k is in the reciprocal axes of the conventional cell. Without the coupling the band gap is 5.34 eV. The steps and the error that follow are of that gap.", "In r²SCAN, G₀W₀'s two edge states lie 3.87 eV apart. With bare exact exchange in place of r²SCAN's exchange and correlation they would lie 12.7 eV apart, so screening and the bands' mixing together take back 7.3 eV. The quasiparticles' weights Z are 0.80 at the top and 0.83 at the bottom.", "Convergence: 32 k-points, with the screening and the empty bands cut off at 100 eV, give an unconverged 5.16 eV between the two states that form the edges once the basis is corrected, but before the bands mix. Extrapolating the mesh, from 16 and 32 points, changes that by −0.01 eV. The DFT code's own correction for the incomplete basis, taken from two further runs on that finer mesh, one without it and one with it and with the program's own choice of bands and screening cutoff, changes it by +0.25 eV. The self-energy's off-diagonal terms, which let the bands mix, are from one more run on that mesh, and change the gap by −0.06 eV. The numerical error is about ±0.25 eV, mostly from the basis. That error's share from the basis isn't measured for this crystal, but is taken as 40% of the correction, and at least 0.25 eV. That of the mixing isn't estimated, and is left out.", "Where r²SCAN mixes Zn's filled 3d levels into the valence top, the off-diagonal terms can undo part of that and raise the top, though no second code has checked by how much. The weights Z, the gaps between the same states and any remark on the bands' order are for the states before they mix. The compact d levels of Zn converge very slowly with the basis in GW, so where they form a band edge, the gap rests on the DFT code's correction for that basis, and may be off by a few tenths of an eV. But its accuracy isn't established for Zn, where the error may be larger.", "The self-energy's off-diagonal terms, which G₀W₀ usually leaves out, are included here."], "on_the_method": {"caveats": ["Where r²SCAN mixes Zn's filled 3d levels into the valence top, the off-diagonal terms can undo part of that and raise the top, though no second code has checked by how much. The weights Z, the gaps between the same states and any remark on the bands' order are for the states before they mix. The compact d levels of Zn converge very slowly with the basis in GW, so where they form a band edge, the gap rests on the DFT code's correction for that basis, and may be off by a few tenths of an eV. But its accuracy isn't established for Zn, where the error may be larger.", "The self-energy's off-diagonal terms, which G₀W₀ usually leaves out, are included here.", "The numerical error is about ±0.25 eV, mostly from the basis. That error's share from the basis isn't measured for this crystal, but is taken as 40% of the correction, and at least 0.25 eV. That of the mixing isn't estimated, and is left out."], "uncertainty_of_the_calculation": {"band gap": "0.25 eV"}}}, "run_times": {"this_calculation": ["G₀W₀@r²SCAN quasiparticle energies with their ground state, 2 runs (16 atoms, 425 bands, 100 eV screening cutoff): 26 s (16 k-points) and 52 s (32 k-points) on 4 vCPUs (AMD EPYC).", "G₀W₀@r²SCAN quasiparticle energies without the basis correction, with their ground state (16 atoms, 32 k-points, 425 bands, 100 eV screening cutoff): 2.6 min on 4 vCPUs (Intel Xeon).", "G₀W₀@r²SCAN quasiparticle energies with the basis correction, with their ground state (16 atoms, 32 k-points, 281 bands, 101 eV screening cutoff): 2.9 min on 4 vCPUs (Intel Xeon).", "G₀W₀@r²SCAN quasiparticle energies with the basis correction and off-diagonal terms, with their ground state (16 atoms, 32 k-points, 281 bands, 101 eV screening cutoff): 5.3 min on 4 vCPUs (Intel Xeon).", "r²SCAN single point with band energies (16 atoms, 72 k-points, bands at 7 k-points): 11 s on 4 vCPUs (AMD EPYC).", "r²SCAN+SOC single point with band energies (16 atoms, 72 k-points, with a search for the band edges over many further k-points): 17 s on 16 vCPUs (AMD EPYC).", "Together these used 53 vCPU-minutes."]}}